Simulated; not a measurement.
{"formula": "Mg8Pd2Sn", "space_group": "Imm2", "property": "plasma frequency and Fermi velocity", "method": {"name": "r²SCAN", "program": "The DFT code and BoltzTraP2 26.3.1", "known_error": "In our tests on 28 metals, its plasma frequencies missed the measured ones by 13% in the median and were mostly too high, most of all in the magnets Fe and FeSn, at 1.7 and 2.6 times the measured."}, "notes": ["BoltzTraP2 interpolated the bands from 1173 irreducible k-points. The sums over the Fermi surface are at 300 K, without spin–orbit coupling. The plasma frequency is Drude's, unscreened. All electrons are taken to have one mean free path λ, which isn't calculated. Correlations that make electrons heavier are left out."], "values": {"plasma_frequency_eV": 4.84, "rms_fermi_velocity_1e5_m_per_s": 7.87, "resistivity_times_mean_free_path_1e-16_ohm_m2": 17.4, "lowest_plasma_frequency_eV": 4.36, "highest_plasma_frequency_eV": 5.48, "resistivity_times_mean_free_path_along_best_axis_1e-16_ohm_m2": 13.9, "resistivity_times_mean_free_path_along_worst_axis_1e-16_ohm_m2": 20.5}, "structure": {"cell": {"a": 4.587, "b": 14.167, "c": 6.799}, "sites": [["Mg", "2a", 0, 0, 0], ["Mg", "2b", 0, 0.5, 0.2171], ["Mg", "4d", 0, 0.166, 0.6813], ["Mg", "4d", 0, 0.2083, 0.1215], ["Mg", "4d", 0, 0.3805, 0.8194], ["Pd", "4d", 0, 0.3388, 0.4281], ["Sn", "2a", 0, 0, 0.4228]], "relaxed_in": "r²SCAN", "starting_structure": "a calculated one from the Alexandria database"}, "ground_state": {"method": "r²SCAN", "program": "dft", "energy_above_hull_meV_per_atom": 60, "magnetic_order": "none"}, "notes_on_the_results": {"notes": ["The plasma frequency is 5.48 eV along a, 4.60 along c and 4.36 along b, with a root mean square of 4.84. On their own k-mesh, these sums have 0.29 states per eV and atom at the Fermi level.", "The resistivity times λ is 13.9 × 10⁻¹⁶ Ω m² along a, 19.4 along c and 20.5 along b, with a harmonic mean of 17.4."]}, "run_times": {"this_property": ["r²SCAN single point with band energies, 7 runs (11 atoms, 192 k-points): from 11 s (bands at 65 k-points) to 48 s (bands at 1,173 k-points) on 16 vCPUs (AMD EPYC), summing to 3.3 min.", "BoltzTraP2, band interpolation and Boltzmann transport, 4 runs (11 atoms, 6 bands): from 7 s (408 irreducible k-points) to 13 s (1,173 irreducible k-points) on 4 vCPUs (Intel Xeon), summing to 36 s.", "Together these used 55 vCPU-minutes."]}}